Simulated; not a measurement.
{"formula": "YGe", "space_group": "Cmcm", "property": "electron–phonon coupling and superconductivity", "method": {"name": "Harmonic phonons and their coupling to the electrons by linear response in r²SCAN, without spin–orbit coupling, and then the isotropic Eliashberg equations, with an assumed μ* of 0.13, the conventional value (arXiv:cond-mat/9604124), which we take at the phonons' root mean square energy", "program": "dft", "known_error": "In our tests on 39 superconductors it gave 0.3 to 5.5 times the measured transition temperature, and typically 1.3 times, on 20 its λ was typically 1.5 times the value inferred from experiment, and a few metals that hardly superconduct, or don't, got transitions of up to 12 K."}, "notes": ["The mesh of phonons stands for a supercell 12 Å wide. The electrons' smearing of 0.4 eV, with which the phonons were calculated, can hide a weak charge-density wave.", "A transition temperature of zero means that none was found down to 0.1 K."], "caution": "Some of these results are doubtful; see the notes after them.", "structure": {"cell": {"a": 4.286, "b": 10.729, "c": 3.955}, "sites": [["Y", "4c", 0, 0.1384, 0.25], ["Ge", "4c", 0, 0.4152, 0.25]], "relaxed_in": "r²SCAN", "starting_structure": "a calculated one from the Materials Project"}, "values": {"electron_phonon_coupling_lambda": 0.32, "lambda_by_the_element_that_moves": {"Y": 0.15, "Ge": 0.16}, "three_lowest_branches_share_of_lambda_percent": 36, "most_strongly_coupled_share_of_the_zone_that_gives_half_of_lambda_percent": 36, "superconducting_temperature_K": 0.0, "superconducting_temperature_at_other_mu_star_K": {"0.10": 0.14, "0.16": 0}, "superconducting_temperature_anisotropic_K": 0.0, "sommerfeld_coefficient_with_phonon_enhancement_mJ_per_K2_per_mol_of_formula_units": 2.7, "states_of_both_spins_at_fermi_level_per_eV_per_atom": 0.44, "plasma_energy_eV": 3.9, "root_mean_square_fermi_speed_1e6_m_per_s": 0.54, "coupling_weighted_logarithmic_mean_phonon_energy_meV": 16, "coupling_weighted_root_mean_square_phonon_energy_meV": 18, "lambda_times_mean_square_phonon_energy_meV2": 100, "phonon_energy_below_which_half_of_lambda_lies_meV": 17, "highest_phonon_energy_meV": 27}, "ground_state": {"method": "r²SCAN", "program": "dft", "energy_above_hull_meV_per_atom": 0, "magnetic_order": "none"}, "notes_on_the_results": {"notes": ["With an eighth of the points on the mesh for the Fermi surface, λ comes out 2% higher. The full mesh's density of states is within 3% of the converged one. The phonons' own mesh wasn't refined. The phonons were calculated directly at none of the wavevectors that would double the primitive cell, so an instability there could be missed."]}, "run_times": {"this_property": ["r²SCAN single point (4 atoms, 120 k-points): 5 s on 4 vCPUs (AMD EPYC).", "r²SCAN relaxation (4 atoms, 400 k-points, 3 steps): 9 s on 4 vCPUs (AMD EPYC).", "r²SCAN relaxation (4 atoms, 2,304 k-points, 4 steps): 21 s on 16 vCPUs (Intel Xeon).", "r²SCAN DFPT electron–phonon coupling with its ground state, Boltzmann resistivity and Eliashberg equations (4 atoms, 9×9×9 k-mesh, 3×3×3 q-mesh, 22×22×22 fine k- and q-mesh): 28 min on 60 vCPUs (Intel Xeon).", "Together these used 28 vCPU-hours."]}}